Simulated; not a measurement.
{"formula": "BaB2O4", "space_group": "R-3c", "property": "surface energy and band edges", "of": {"face": "(1 0 -1 10)", "termination": "O, with BO at 0.59 Å beneath it as cut"}, "method": {"name": "r²SCAN on a slab, with HSE06 for the band edges that are marked so", "program": "dft", "known_error": "In our tests on ten faces, ionisation energies were on average 0.4 eV off in HSE06 and 0.8 in r²SCAN, and up to 1.1 and 1.7 too low (MgO), and seven faces' affinities 0.3 and 0.4 eV off on average, and up to 0.9 and 1.2; the surface energy is untested."}, "notes": ["The band edges are the crystal's own, and leave out the face's states in the gap.", "The cut parts a slightly buckled plane of atoms, and a face that ends in the whole plane can have very different values.", "The cut breaks 11.2 Ba–O (2.68 to 3.07 Å) bonds per nm², for the two new faces together.", "The slab is bare and stoichiometric. A learned potential (PET-OMat) chose its cut and starting positions, from which r²SCAN relaxed it, with its middle held. A reconstruction may have been missed.", "The remaining notes are on the crystal's structure and ground state.", "A real form can lie above another if it is made at high pressure or temperature. DFT can also misrank two forms, as r²SCAN puts rutile above anatase, and hcp Co above bcc.", "The gap in r²SCAN is typically 20 to 30% too narrow, by our tests."], "values": {"surface_energy_J_per_m2": 0.38, "ionisation_energy_eV": 6.39, "electron_affinity_eV": 1.32, "ionisation_energy_hse06_eV": 7.23, "electron_affinity_hse06_eV": 1.04, "gap_at_face_eV": 4.23, "filled_surface_states_above_valence_top_eV": 0.84, "tensile_surface_stress_averaged_over_directions_N_per_m": 0.1, "outer_atoms_move_out_from_slab_middle_A": {"O": -0.76}}, "structure": {"cell": {"a": 7.247, "c": 39.425}, "sites": [["Ba", "6a", 0, 0, 0.25], ["Ba", "12c", 0, 0, 0.1506], ["B", "36f", 0.0347, 0.2115, 0.4621], ["O", "36f", 0.0098, 0.2704, 0.7974], ["O", "36f", 0.0333, 0.2051, 0.5388]], "relaxed_in": "r²SCAN", "starting_structure": "a measured one from the Crystallography Open Database", "slab": {"atoms": 252, "thickness_A": 20.0, "surface_cell": {"a": 7.25, "b": 24.71, "gamma": 90.0}}}, "ground_state": {"method": "r²SCAN", "program": "dft", "energy_above_hull_meV_per_atom": 8, "magnetic_order": "none"}, "notes_on_the_results": {"notes": ["The remaining notes are on the crystal's structure and ground state.", "The crystal lies 8 meV per atom above another structure of this formula, one from our own calculations in space group P2_1/c."]}, "run_times": {"this_property": ["The learned potential PET-OMat, first guess at the structure, which DFT may not use (42 atoms): 11 s on 4 vCPUs (Intel Xeon).", "The learned potential PET-OMat, screening and relaxations of candidate slabs, 4 runs: from 4.4 min (at most 128 atoms, 1 face) to 15 min (at most 200 atoms, 4 faces) on 16 vCPUs, summing to 39 min.", "r²SCAN relaxation in a fixed cell, 8 runs (cell with vacuum): from 19 s (42 atoms, 9 k-points, 6 steps) to 4.5 min (210 atoms, 3 k-points, 8 steps) on 16 vCPUs (Intel Xeon), summing to 18 min.", "r²SCAN single point, 10 runs: from 28 s (84 atoms, 12 k-points) to 2.8 min (210 atoms, 3 k-points, cell with vacuum) on 16 vCPUs, summing to 12 min.", "r²SCAN single point, 5 runs (42 atoms): from 40 s (4 k-points, cell with vacuum) to 80 s (18 k-points) on 4 vCPUs (Intel Xeon), summing to 4.8 min.", "r²SCAN single point with band energies, 4 runs (cell with vacuum): from 42 s (84 atoms, 9 k-points, bands at 8 k-points) to 7.5 min (252 atoms, 3 k-points, bands at 10 k-points) on 16 vCPUs, summing to 17 min.", "r²SCAN single point with band energies (42 atoms, 16 k-points, bands at 1 k-point): 28 s on 4 vCPUs (Intel Xeon).", "HSE06 single point with band energies (42 atoms, 16 k-points, bands at 1 k-point): 48 s on 16 vCPUs (Intel Xeon).", "HSE06 single point, 3 runs (cell with vacuum): from 33 s (42 atoms, 4 k-points) to 9.7 min (168 atoms, 2 k-points) on 16 vCPUs (Intel Xeon), summing to 15 min.", "Together these used 27 vCPU-hours.", "These runs were for 4 cuts of its faces together."]}}